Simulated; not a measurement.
{"formula": "Cd4As2I3", "space_group": "Pa-3", "property": "relaxed structure and ground state", "method": {"name": "vdW-DF-cx", "program": "VASP 6.6.1", "in_general": "The crystal is relaxed with density functional theory in VASP, a plane-wave PAW code, using vdW-DF-cx, a nonlocal van der Waals functional, with spin. DFT starts from a learned potential's guess (PET-MAD or PET-OMat) where that lies near the starting structure, and from the starting structure too where the guess goes far. A few collinear magnetic orders are tried wherever a moment survives, and the relaxation keeps the starting symmetry unless such an order lowers it. All this is at 0 K, for perfectly ordered crystals, without zero-point energy, spin–orbit coupling or a Hubbard U. VASP gives the energies, forces and stresses, and our own optimiser moves the atoms and the cell, with the stress corrected for the finite cutoff.", "caveats": ["Spin–orbit coupling, which is left out, may narrow this gap. In our tests on 207 iodides, pooled over methods from PBE and r²SCAN to hybrids and G₀W₀, it took 0.2 eV off the gap in the median, and up to 0.5."]}, "structure": {"cell": {"a": 12.971}, "sites": [["Cd", "8c", 0.2164, 0.2164, 0.2164], ["Cd", "24d", -0.0005, 0.2445, 0.531], ["As", "8c", 0.1015, 0.1015, 0.1015], ["As", "8c", 0.4461, 0.4461, 0.4461], ["I", "24d", 0.0613, 0.7439, 0.6902]], "relaxed_in": "vdW-DF-cx", "starting_structure": "a measured one from the Crystallography Open Database", "before_relaxation": {"space_group": "Pa-3", "cell": {"a": 12.993}, "sites": [["Cd", "8c", 0.2176, 0.2176, 0.2176], ["Cd", "24d", 0.0048, 0.2417, 0.5341], ["As", "8c", 0.1033, 0.1033, 0.1033], ["As", "8c", 0.4467, 0.4467, 0.4467], ["I", "24d", 0.0631, 0.7433, 0.6862]]}}, "values": {"volume_Å3_per_atom": 30.31, "density_g_per_cm3": 5.97, "formation_energy_eV_per_atom": -0.315, "band_gap_eV": 1.37, "least_direct_gap_eV": 1.41, "magnetic_order": "none"}, "measured": ["Measured at an unlisted temperature: a = 12.993 Å (Gallay et al., Acta Crystallographica B, 1975; COD 1001624). The relaxed volume is 0.5% smaller. In the measured cell, the relaxed fractional coordinates put every atom within 0.09 Å of its measured place."], "notes_on_the_results": {"notes": ["Relaxed Cd₄As₂I₃: space group Pa-3, 72 atoms in the primitive cell, 30.31 Å³ per atom, 5.97 g/cm³", "Neighbours: Cd1 has 1 As at 2.58 Å and 3 I at 2.95 Å [CdAsI₃, with angles of 88 and 127°]. Cd2 has 2 As at 2.56 and 2.59 Å (147° apart) and 4 I at 2.98 to 3.70 Å. As1 has 4 Cd (3 at 2.56 and 1 at 2.58 Å). As2 has 1 As at 2.42 Å and 3 Cd at 2.59 Å. I has 5 Cd at 2.95 to 3.70 Å. The shortest Cd–Cd distance is 3.74 Å.", "Formation energy: −0.315 eV per atom, from hcp Cd (space group P6_3/mmc), grey As (space group R-3m) and solid I₂ (space group Cmce).", "Magnetism: no moments survive from a start with parallel spins.", "Band gap (vdW-DF-cx): 1.37 eV, indirect, from a point near k = (0.33, 0, 0) to Γ. At their nearest, the two edges' k-points lie 0.16 Å⁻¹ apart. The least direct gap is 1.41 eV, at Γ. Spin–orbit coupling, which is left out, may narrow this gap. In our tests on 207 iodides, pooled over methods from PBE and r²SCAN to hybrids and G₀W₀, it took 0.2 eV off the gap in the median, and up to 0.5. Here k is in the reciprocal axes of the conventional cell."]}, "run_times": {"this_calculation": ["The learned potential PET-MAD, first guess at the structure, which DFT may not use (72 atoms): 12 s on 4 vCPUs (Intel Xeon).", "VASP, vdW-DF-cx single point, 2 runs (72 atoms): 17 min (4 k-points, spin-polarised, light settings) and 27 min (3×3×3 k-mesh) on 32 vCPUs (Intel Xeon).", "The learned potential PET-OMat, finite-difference Hessian to precondition DFT's relaxation (72 atoms): 11 s on 4 vCPUs (Intel Xeon).", "VASP, vdW-DF-cx relaxation (72 atoms, 4 k-points, 4 steps): 42 min on 32 vCPUs (Intel Xeon).", "VASP, vdW-DF-cx single point with band energies (72 atoms, 4 k-points, bands at 32 k-points): 1.8 h on 32 vCPUs (Intel Xeon).", "Together these used 105 vCPU-hours."]}}